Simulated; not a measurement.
{"formula": "RbInThBr6", "space_group": "P-31c", "property": "Bader charges", "method": {"name": "r²SCAN+rVV10, with Bader's analysis of the density", "program": "our DFT code", "known_error": "In our tests on over 100 crystals, our DFT code's and VASP's mean charges of an element differed by 0.01 e in the median, and by about 0.3 e at most, in perchlorates, where our DFT code's match a calculation with all the electrons."}, "notes": ["A Bader charge is not an oxidation state: in a salt it's usually smaller, and in an alloy it also counts how the atoms share the space.", "Our own script averages the atoms' charges, and gives any maximum of the density on a bond between two like atoms of a non-metal or metalloid to those atoms.", "The values leave out spin–orbit coupling.", "The remaining notes are on the crystal's structure and ground state.", "The gap of a halide in r²SCAN+rVV10 is typically 25 to 35% too narrow, by our tests.", "With spin–orbit coupling a gap in r²SCAN+rVV10 is usually too narrow, so it needn't be nearer the real one than the gap without."], "structure": {"cell": {"a": 8.111, "c": 12.941}, "sites": [["Rb", "2b", 0, 0, 0], ["In", "2c", "1/3", "2/3", 0.25], ["Th", "2d", "2/3", "1/3", 0.25], ["Br", "12i", 0.0381, 0.3841, 0.6257]], "relaxed_in": "r²SCAN+rVV10", "starting_structure": "a calculated one from the Alexandria database"}, "values": {"mean_charges_e": {"Rb": 0.87, "In": 0.76, "Th": 2.45, "Br": -0.68}, "mean_basin_volumes_Å3": {"Rb": 29.6, "In": 32.3, "Th": 21.4, "Br": 43.9}}, "ground_state": {"method": "r²SCAN+rVV10", "program": "our DFT code", "energy_above_hull_meV_per_atom": 58, "magnetic_order": "none"}, "notes_on_the_results": {"notes": ["The basins leave out 6% of the cell, where the density is under 0.001 electrons per bohr³."]}, "run_times": {"this_property": ["Our DFT code, r²SCAN+rVV10 single point with Bader charges (18 atoms, 75 k-points): 12 s on 16 vCPUs (AMD EPYC)."]}}